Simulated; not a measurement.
{"formula": "Tl2PbNpF8", "space_group": "I-4m2", "property": "relaxed structure and formation energy", "method": {"name": "r²SCAN+U (U = 1 eV on Np)", "program": "dft", "known_error": "On 18 oxides and halides of Np and Pu in our tests, each left out of the fit of its elements' energies, it missed measured formation enthalpies by 0.04 eV per atom on average, but, partly against estimated enthalpies, it put some halides 0.05 to 0.27 too low."}, "notes": ["A learned potential took the relaxation's first steps, and DFT finished it. No distortion of lower symmetry was looked for, except any that an order of spins or orbitals brings, so the crystal may be unstable against one.", "The values with spin–orbit coupling rest on a further run, with no atom moved and the spins started along c. All the others leave it out. Without spin–orbit coupling, the formation energy of a compound of Pb or Bi is probably too low.", "The hull is built from a list of measured and predicted phases of these elements, in the same method. Most of those were relaxed by a learned potential and then loosely by DFT, which in a few left the potential's cell as it was.", "The energies of the metals with a U, and of O₂, F₂ and Cl₂, each have a shift that is fitted to measured formation enthalpies.", "In our tests on halides, partly against estimated enthalpies, the method favoured trivalent Np too much, by up to 0.25 eV per atom, which bears on the energy above the hull.", "A label such as Tl1 counts that element's sites, in the structure's order.", "The formation energy is relative to hcp Tl, fcc Pb, Np's fitted energy and F₂'s fitted energy.", "Our list of phases has no other structure of this formula, so none was compared.", "The moments on neptunium are the spins alone, without the orbital moment, which opposes the spin and is usually as large or larger. The real moments on neptunium, and their order, may be quite different, or they may vanish.", "Neptunium has no stable isotope, so this crystal is radioactive.", "The formation energy isn't corrected for spin–orbit coupling.", "In our tests on NpO₂ and PuO₂, the gap in r²SCAN+U was 0.9 to 1.4 eV too narrow (against the measured gaps in McCleskey et al., J. Appl. Phys. 113, 013515, 2013).", "With spin–orbit coupling a gap in r²SCAN+U is usually too narrow, so it needn't be nearer the real one than the gap without.", "r²SCAN+U can choose the wrong magnetic order, or give one to a crystal that really has none."], "caution": "Some of these results are doubtful; see the notes after them.", "structure": {"cell": {"a": 6.166, "c": 11.383}, "sites": [["Tl", "2a", 0, 0, 0], ["Tl", "2c", 0, 0.5, 0.25], ["Pb", "2b", 0, 0, 0.5], ["Np", "2d", 0, 0.5, 0.75], ["F", "16j", 0.2033, 0.2747, 0.6337]], "relaxed_in": "r²SCAN+U (U = 1 eV on Np)", "before_relaxation": {"source": "a calculated one from the Alexandria database", "space_group": "I-4m2", "cell": {"a": 6.23, "c": 11.54}, "sites": [["Tl", "2a", 0, 0, 0], ["Tl", "2c", 0, 0.5, 0.25], ["Pb", "2b", 0, 0, 0.5], ["Np", "2d", 0, 0.5, 0.75], ["F", "16j", 0.2024, 0.2758, 0.6343]]}}, "values": {"formation_energy_eV_per_atom": -2.94, "energy_above_hull_meV_per_atom": 20, "band_gap_eV": 2.2, "gap_is_direct": true, "least_direct_gap_eV": 2.2, "density_g_per_cm3": 7.71, "volume_Å3_per_atom": 18.03, "magnetic_order": "ferromagnetic", "kind_of_order_is_decided_in_this_method": false, "net_moment_μB_per_formula_unit": 3.0, "band_gap_with_spin_orbit_eV": 2.06, "dimensions_of_bonding": 3, "is_polar": false, "nearest_neighbours_Å": {"Np–F": 2.29, "Pb–F": 2.6, "Tl–F": 2.76}, "neighbours": {"Tl1": "8 F at 2.76 Å [distorted TlF₈ cube]", "Tl2": "8 F at 2.82 Å [distorted TlF₈ cube]", "Pb": "8 F at 2.60 Å [distorted PbF₈ cube]", "Np": "8 F at 2.29 Å [NpF₈ cube]", "F": "1 Np at 2.29 Å, 1 Pb at 2.60 Å and 2 Tl at 2.76 and 2.82 Å"}, "lowest_mixture_of_other_formulas": [{"formula": "Tl2NpF6", "space_group": "Cmcm", "share_of_atoms": 0.75, "formation_energy_eV_per_atom": -3.09, "structure_is_from": "the Materials Project"}, {"formula": "PbF2", "space_group": "Fm-3m", "share_of_atoms": 0.25, "formation_energy_eV_per_atom": -2.571, "structure_is_from": "the Materials Project"}], "energy_above_that_mixture_meV_per_atom": 20}, "notes_on_the_results": {"notes": ["The lowest orders that were compared lie within 1 meV per magnetic atom of each other, so in this method the crystal would order only below about 10 K, if at all, unless other pairs of spins couple more strongly.", "Through its 8 F, each Tl shares edges with 4 Tl, 4 Pb and 4 Np. Through its 8 F, Pb shares edges with 8 Tl and 4 Np. Through its 8 F, Np shares edges with 8 Tl and 4 Pb.", "The magnetic order is undecided, since the lowest states are too close to rank with confidence.", "The gap depends on the order: in r²SCAN+U and on the same k-points, another state, with opposed spins and no net moment, has a gap that is 0.17 eV wider.", "Occupations of the f shells' natural orbitals, out of 1 for each spin, with U = 1 eV on Np: Np, majority 1.00 × 3, 0.10, 0.06 × 3 and minority 0.10, 0.05 × 3, 0.03 × 3. These 5f orbitals are found without spin–orbit coupling, which would mix them, so the real states are combinations of them.", "The electrons with a U may settle in several states, and this is the lowest that a search found in this cell.", "The band gap is direct, at Γ. Both edges of the gap belong to the majority spin."]}, "run_times": {"relaxation_and_ground_state": ["The learned potential PET-OMat, first guess at the structure, which DFT may not use (12 atoms): 8 s on 4 vCPUs (Intel Xeon).", "r²SCAN+U single point, 9 runs: from 11 s (12 atoms, 32 k-points, light settings) to 70 s (24 atoms, 16 k-points, spin-polarised, light settings) on 4 vCPUs (Intel Xeon), summing to 4.8 min.", "r²SCAN+U single point (24 atoms, 32 k-points, spin-polarised, light settings): 16 s on 16 vCPUs (Intel Xeon).", "r²SCAN+U search for the lowest filling of the orbitals, 2 runs (12 atoms, 16 k-points, spin-polarised, light settings): 10 to 18 s each on 4 vCPUs (Intel Xeon).", "r²SCAN+U relaxation, 3 runs (spin-polarised): from 64 s (12 atoms, 200 k-points, 2 steps) to 97 s (24 atoms, 100 k-points, 2 steps) on 16 vCPUs (Intel Xeon), summing to 3.8 min.", "r²SCAN+U single point with band energies (12 atoms, 200 k-points, bands at 50 k-points, spin-polarised): 39 s on 16 vCPUs (Intel Xeon).", "r²SCAN+U single point with band energies, 2 runs (12 atoms, bands at 10 k-points, spin-polarised): 46 s (32 k-points) and 2.0 min (200 k-points) on 4 vCPUs (Intel Xeon).", "r²SCAN+U+SOC single point with band energies, 2 runs (12 atoms, 32 k-points): 46 s (bands at 10 k-points) and 73 s (with a search for the band edges over many further k-points) on 16 vCPUs (Intel Xeon).", "Together these used 2.3 vCPU-hours."]}}